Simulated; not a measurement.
{"formula": "CaAu2Ge2", "space_group": "I4/mmm", "property": "orbital make-up of the electronic states", "method": {"name": "r²SCAN, with Löwdin's projections of the states", "program": "our DFT code", "known_error": "In our tests on 61 crystals, our DFT code and VASP agreed within 0.05 eV on a centre and 1 point on a share nine times in ten, but another choice of orbitals often changes a share by 10 to 60% of itself, and typically moves a centre by 0.1 eV, or by 0.3 for an early metal's d and 0.7 for a metal's p."}, "notes": ["Our DFT code projects the states on free atoms' orbitals, made orthogonal by Löwdin's method, and our own script averages over energy, so counts and shares are approximate.", "A shell's centre is the mean energy of the middle 80% of its filled states, over all its element's atoms, and its marks are the means around their 10% and 90% points. Its count includes its share of the bonds, so a formally empty shell has one too.", "Energies are from the Fermi level, and states are counted down to −12 eV, or −17 for Ge 4s and Ge 4p. A shell may have gaps between its marks, so its centre is a mean and needn't be a level. Weight in a distant band can pull a mark far out, and the centre too.", "Densities of states are of both spins, and are converged to about 5%, except beside narrow peaks and in dips. Those at the Fermi level are averaged over about 0.1 eV, so beside a steep edge they take in its tail.", "The rest of the states lies in shells that aren't named, such as most elements' outer s, or in no orbital, as between the atoms. Most metals' empty p shells aren't projected on, so their neighbours' counts and shares take in part of that weight.", "The empty d shell of Ca is projected on for the shares, and not for the counts.", "The d shell of Ca is wide enough to take in part of the neighbours' states, so its weight at the Fermi level can be too high.", "These states are calculated without spin–orbit coupling, which would split Au 5d."], "structure": {"cell": {"a": 4.451, "c": 10.326}, "sites": [["Ca", "2a", 0, 0, 0], ["Au", "4d", 0, 0.5, 0.25], ["Ge", "4e", 0, 0, 0.3822]], "relaxed_in": "r²SCAN", "starting_structure": "a calculated one from the Alexandria database"}, "values": {"filled_shells": {"Au 5d": {"electrons_per_atom": 9.7, "centre_eV": -5.14, "lower_mark_eV": -6.5, "upper_mark_eV": -3.4}, "Ge 4s": {"electrons_per_atom": 1.6, "centre_eV": -9.01, "lower_mark_eV": -11.2, "upper_mark_eV": -2.3}, "Ge 4p": {"electrons_per_atom": 3.3, "centre_eV": -3.62, "lower_mark_eV": -7.3, "upper_mark_eV": -0.7}}, "states_at_the_fermi_level_per_eV_per_atom": 0.28, "mean_states_per_eV_per_atom_in_ranges_from_the_fermi_level": {"−1.5 to 0 eV": 0.39, "−0.3 to 0 eV": 0.3, "0 to 0.3 eV": 0.27, "0 to 1.5 eV": 0.25}, "shares_at_the_fermi_level_percent": {"Ge 4p": 48, "Ca 3d": 16, "Au 5d": 14, "Ge 4s": 6, "the rest": 15}, "states_at_the_fermi_level_per_eV_per_atom_of_its_element": {"Ca 3d": 0.22, "Au 5d": 0.099, "Ge 4s": 0.045, "Ge 4p": 0.33}}, "ground_state": {"method": "r²SCAN", "program": "our DFT code", "energy_above_hull_meV_per_atom": 39, "magnetic_order": "none"}, "notes_on_the_results": {"notes": ["Within 1.5 eV of the Fermi level the density of states, per eV and atom and averaged over about 0.1 eV, is highest (0.46) at −1.05 eV. It stays above half of that from −2.78 to +0.88 eV, which reaches beyond those 1.5 eV. Within 1.5 eV of the Fermi level it is lowest (0.20) at +1.20 eV.", "The remaining notes are on the crystal's structure and ground state.", "The crystal's relaxation began in space group C2/m with 5 atoms in the primitive cell, and ended within 0.03 Å of the higher symmetry of space group I4/mmm."]}, "run_times": {"this_property": ["Our DFT code, r²SCAN single point with density of states, 2 runs (5 atoms, 567 k-points, 3,328-point k-mesh for the density of states): 18 to 30 s each on 16 vCPUs.", "Of these, the runs added for the analysis of the shells (methods run: r²SCAN) used 4.8 vCPU-minutes.", "Of these, the runs added for the analysis of the Fermi level (methods run: r²SCAN) used 8.0 vCPU-minutes.", "A calculation may also rest on runs that weren't added for it."]}}